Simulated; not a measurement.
{"formula": "YTaRh2", "space_group": "P4/mmm", "property": "electric field gradients and quadrupole couplings", "method": {"name": "r²SCAN", "program": "dft", "known_error": "In our tests on 74 crystals, 83 quadrupole couplings of various elements lay typically 10% from the measured ones, and within 25% four times in five, though small ones can be far off."}, "notes": ["The gradients are for atoms at rest. Vzz is the tensor's principal value of largest size. A coupling is the size of eQVzz/h, for the isotope's tabulated quadrupole moment Q (Stone, IAEA, INDC(NDS)-0833, 2021).", "Spin–orbit coupling is left out, which can move the gradients at and beside Ta. In our tests it moved some heavy elements' by next to nothing, and Bi's in Bi₂Se₃ by over half."], "caution": "Some of these results are doubtful; see the notes after them.", "values": {"sites": {"Y": {"Vzz_1e21_V_per_m2": -12.3, "asymmetry": 0.0}, "Ta": {"Vzz_1e21_V_per_m2": 8.71, "asymmetry": 0.0, "Vzz_axis": "along c", "isotope": "181Ta", "quadrupole_coupling_size_MHz": 668, "highest_NQR_line_MHz": 143}, "Rh": {"Vzz_1e21_V_per_m2": -9.97, "asymmetry": 0.0}}}, "structure": {"cell": {"a": 3.155, "c": 7.305}, "sites": [["Y", "1a", 0, 0, 0], ["Ta", "1b", 0, 0, 0.5], ["Rh", "2h", 0.5, 0.5, 0.2975]], "relaxed_in": "r²SCAN", "starting_structure": "a calculated one from the Alexandria database"}, "ground_state": {"method": "r²SCAN", "program": "dft", "energy_above_hull_meV_per_atom": 88, "magnetic_order": "none"}, "notes_on_the_results": {"notes": ["By Löwdin's projections, Ta's d orbitals hold 3.84 electrons, and dxy + dx²−y² − (dxz + dyz)/2 − dz² is +0.09, with z along the axis of Vzz. These counts move charge from anions to cations, so they compare only between sites with like neighbours, and to about 0.03 electron. A positive imbalance makes Vzz more positive, but uneven p orbitals, which aren't counted, often outweigh it.", "At Y and Rh, a coarser mesh of k-points may change the gradient by up to a quarter, or by 0.04 × 10²¹ V/m² where it is small."]}, "run_times": {"this_property": ["r²SCAN single point with electric field gradients (4 atoms, 13,750 k-points): 14 s on 16 vCPUs (AMD EPYC).", "r²SCAN single point with electric field gradients (4 atoms, 5,184 k-points): 19 s on 4 vCPUs (AMD EPYC).", "r²SCAN single point (4 atoms, 2,890 k-points): 16 s on 4 vCPUs (AMD EPYC).", "Together these used 6.1 vCPU-minutes."]}}